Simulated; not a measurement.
{"formula": "IrGa", "space_group": "Pm-3m", "property": "surface energy and work function", "of": {"face": "(1 0 0)", "termination": "half a plane of Ga, with Ir at 1.51 Å beneath it as cut"}, "method": {"name": "r²SCAN on a slab", "program": "dft", "known_error": "In our r²SCAN tests, work functions were 0.2 eV too low on average and up to 0.7 (37 faces of 16 crystals), and five elements' mean surface energies within 21% of measurement; compounds' are untested."}, "notes": ["The surface stress is rough: in our test on one face of a metal, it went from 0.8 to 1.9 N/m with the mesh and the thickness.", "The cut leaves half of one plane on each side, and a face that ends in a whole plane can have very different values.", "The cut breaks 43.7 Ir–Ga (2.62 Å), 32.8 Ga–Ga (3.03 Å) and 10.9 Ir–Ir (3.03 Å) bonds per nm², for the two new faces together.", "The slab is bare and stoichiometric. A learned potential (PET-OMat) chose its cut and starting positions, from which r²SCAN relaxed it. A reconstruction may have been missed, and no other thickness was tried.", "The values leave out spin–orbit coupling.", "The remaining notes are on the crystal's structure and ground state.", "A real form can lie above another if it is made at high pressure or temperature. DFT can also misrank two forms, as r²SCAN puts rutile above anatase, and hcp Co above bcc."], "values": {"surface_energy_J_per_m2": 1.42, "work_function_eV": 4.41, "tensile_surface_stress_averaged_over_directions_N_per_m": 3.0, "outer_atoms_move_out_from_slab_middle_A": {"Ga": -0.24}}, "structure": {"cell": {"a": 3.026}, "sites": [["Ir", "1a", 0, 0, 0], ["Ga", "1b", 0.5, 0.5, 0.5]], "relaxed_in": "r²SCAN", "starting_structure": "a measured one from the Crystallography Open Database", "slab": {"atoms": 20, "thickness_A": 15.1, "surface_cell": {"a": 4.28, "b": 4.28, "gamma": 90.0}}}, "ground_state": {"method": "r²SCAN", "program": "dft", "energy_above_hull_meV_per_atom": 11, "magnetic_order": "none"}, "notes_on_the_results": {"notes": ["The remaining notes are on the crystal's structure and ground state.", "The crystal lies 11 meV per atom above another structure of this formula, one built by analogy with a form of ZrIr, in space group C2/m."]}, "run_times": {"this_property": ["The learned potential PET-OMat, first guess at the structure, which DFT may not use (2 atoms): 8 s on 4 vCPUs (Intel Xeon).", "The learned potential PET-OMat, screening and relaxations of candidate slabs, 3 runs (at most 112 atoms): from 22 s (1 face) to 46 s (7 faces) on 16 vCPUs, summing to 93 s.", "r²SCAN relaxation in a fixed cell (14 atoms, 108 k-points, cell with vacuum, 4 steps): 59 s on 4 vCPUs (Intel Xeon Platinum 8488C).", "r²SCAN relaxation in a fixed cell, 4 runs (cell with vacuum): from 18 s (20 atoms, 81 k-points, 4 steps) to 40 s (36 atoms, 45 k-points, 5 steps) on 16 vCPUs (AMD EPYC), summing to 1.9 min.", "r²SCAN single point, 5 runs: from 12 s (4 atoms, 3,718 k-points) to 59 s (4 atoms, 3,952 k-points) on 4 vCPUs, summing to 2.6 min.", "r²SCAN single point, 4 runs (cell with vacuum): from 16 s (18 atoms, 169 k-points) to 57 s (36 atoms, 104 k-points) on 16 vCPUs (AMD EPYC), summing to 2.3 min.", "Together these used 1.8 vCPU-hours.", "These runs were for 5 cuts of its faces together."]}}